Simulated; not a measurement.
{"molecule": "SiCl3(OPh)", "what": "The cross section and rate for the ionisation of trichloro(phenoxy)silane by electrons, with its polarisability, in the gas", "formula": "C6H5Cl3OSi", "ligands": {"OPh": "phenoxo"}, "about": "Each species is calculated as one molecule in vacuum, in its lowest form found. Molecules are chosen to fill series, and some have never been made.", "series": ["The ions of MCl3(OPh), in the gas", "The ions of Si(OPh)X3, in the gas", "The ions of SiCl3X, in the gas"], "method": {"structure": "The lowest form found of the neutral, a singlet, from starts that the learned potential OrbMol-v2 proposed. It was relaxed in ωB97X-D3(BJ), in PySCF.", "cross_section": "The binary-encounter-Bethe (BEB) model of Kim and Rudd (Phys. Rev. A 50, 3954), a formula with no fitted constant, on the binding and kinetic energies of Hartree–Fock orbitals from PySCF 2.15.1. Those are in def2-TZVP. The level with the largest share (99%) of the orbital that ωB97X-D3(BJ)'s ion lacks is moved to ωB97M-V's vertical ionisation energy, as is any that lies above that, and the others keep Hartree–Fock's energies, which are often too deep. The rates depend strongly on those levels, so they're rougher than the peak. It's the total over all the ions that a collision gives, but leaves out excitation followed by autoionisation. Orbitals of like energies are listed together. Atoms beyond Ne have that basis uncontracted, and SBKJC core potentials, after Huo and Kim (Chem. Phys. Lett. 319, 576). Ionisation from those cores is left out.", "on_G₀W₀'s_levels": "The same sum, on ωB97X-D3(BJ)'s orbitals in that basis, with their binding energies from PySCF's G₀W₀ (density-fitted, by analytic continuation), and with no level moved. Each estimates a band of the photoelectron spectrum, without spin–orbit coupling, though beyond about 20 eV a real band often breaks up into satellites. Levels that DFT puts deeper than 40 eV only keep DFT's energies, and are marked so. A level's make-up is Löwdin's, in the free atoms' orbitals.", "dipole_and_polarisability": "ωB97M-V without its VV10 term, in PySCF, with all electrons in x2c-TZVPPall and diffuse functions. The polarisability is the electronic part alone, from the dipole in small static fields."}, "checks_against_measurements": ["On 13 measured peak cross sections of main-group molecules (etchants, CO2 and halides of Si, Ga, Ge and Sn), BEB on Hartree–Fock's levels is off by a mean of 1.54 Å² (20.6%), and it misses the limits that were set beforehand (20% in values, 50% in their differences, and 85% of those with the right sign). Its mean signed error is -9.8%, and its largest is 3.71 Å². Its differences between related molecules are 38% off, and 10 of the 11 that are clearly not zero have the right sign. On those 13, BEB on G₀W₀'s levels is off by 22.7%, and misses the limits too. On 7 more (alcohols, oxides of nitrogen and C2H2), which are too few to judge, the two are off by 12.5% and 20.6%, or 16.1% and 19.5% with a rough value for SiMe4.", "The rates, and the cross sections away from the peak, aren't checked.", "On 240 measured photoelectron bands up to 20 eV, of 50 small closed-shell molecules with no metal (matched in order), G₀W₀ is off by a mean of 0.24 eV (1.6%) and at most 1.0 eV, which passes the limit of 3% that was set beforehand. On 58 measured first bands of closed shells, many with heavy atoms, G₀W₀ is off by a mean of 0.15 eV (1.3%) and at most 0.5 eV, which passes the limit of 3% that was set beforehand. Radicals' aren't checked.", "On 16 measured polarisabilities (of hydrides, halides, three metallocenes and OsO4), ωB97M-V is off by a mean of 0.31 Å³ (3.6%), which passes the limit of 6% that was set beforehand, as do its trends. It had no case like this one, so this counts as unchecked."], "vertical_ionisation_energy_eV": {"ωB97M-V": 9.09, "PBE0-D3(BJ)": 9.03, "r²SCAN-D4": 8.96, "B2GP-PLYP-D3(BJ)": 9.15}, "Hartree–Fock_orbitals_[binding_eV,kinetic_eV,electrons]": [[9.3, 32.5, 2, "moved to the ionisation energy"], [9.6, 28.1, 2], [12.6, 25.1, 2], [12.8, 31.6, 2], [13.0, 25.2, 2], [13.5, 35.0, 2], [13.8, 27.4, 6], [13.9, 25.2, 2], [14.5, 35.2, 2], [14.7, 42.0, 2], [15.5, 26.9, 2], [16.3, 31.2, 4], [16.9, 34.8, 2], [17.3, 35.8, 2], [18.2, 35.7, 2], [18.2, 41.5, 2], [19.0, 29.3, 2], [20.6, 36.5, 2], [23.0, 43.8, 2], [23.1, 39.1, 2], [27.9, 44.0, 4], [30.2, 14.9, 4], [31.2, 19.4, 2], [31.6, 34.8, 2], [38.5, 68.4, 2], [306.4, 435.9, 12], [560.6, 794.3, 2]], "BEB_cross_section_Å²": {"10 eV": 0.217, "12 eV": 0.881, "15 eV": 2.72, "20 eV": 7.73, "30 eV": 15.5, "50 eV": 22.3, "70 eV": 23.9, "100 eV": 23.4, "200 eV": 18.6, "500 eV": 10.9, "1000 eV": 6.62}, "its_peak": {"eV": 76, "Å²": 23.9}, "BEB_rate_coefficient_for_Maxwellian_electrons_m³_per_s": {"kT = 2 eV": {"value": 5.1e-16, "with_the_methods'_highest_and_lowest_ionisation_energies": [5.1e-16, 5.3e-16]}, "kT = 3 eV": {"value": 4.2e-15, "with_the_methods'_highest_and_lowest_ionisation_energies": [4.1e-15, 4.2e-15]}, "kT = 5 eV": {"value": 2.8e-14, "with_the_methods'_highest_and_lowest_ionisation_energies": [2.8e-14, 2.8e-14]}, "kT = 10 eV": {"value": 1.5e-13, "with_the_methods'_highest_and_lowest_ionisation_energies": [1.5e-13, 1.6e-13]}}, "on_G₀W₀'s_levels": {"G₀W₀_levels_[binding_eV,kinetic_eV,electrons,make-up]": [[9.2, 36.1, 2, "87% C 2p"], [9.6, 30.2, 2, "97% C 2p"], [11.7, 42.0, 2, "49% Cl 3p, 28% O 2p"], [11.9, 26.3, 2, "97% Cl 3p"], [12.2, 26.3, 2, "95% Cl 3p"], [12.5, 32.3, 2, "59% Cl 3p, 21% C 2p"], [12.9, 26.5, 4, "80% Cl 3p"], [12.9, 32.1, 2, "45% C 2p, 33% Cl 3p"], [12.9, 32.9, 2, "49% Cl 3p, 31% C 2p"], [13.2, 29.0, 2, "52% C 2p, 30% Cl 3p"], [13.2, 42.4, 2, "31% C 2p, 30% O 2p"], [14.4, 28.7, 2, "60% Cl 3p"], [14.9, 30.7, 2, "55% C 2p"], [15.0, 28.4, 2, "43% Cl 3p, 31% C 2p"], [15.4, 34.7, 2, "54% C 2p, 25% H 1s"], [15.6, 35.8, 2, "36% O 2p, 26% Cl 3p"], [16.1, 40.3, 2, "69% C 2p"], [16.6, 35.0, 2, "22% Cl 3p, 22% C 2p"], [17.3, 28.2, 2, "35% C 2p, 21% Cl 3p"], [18.6, 34.8, 2, "41% C 2p"], [20.2, 39.6, 2, "52% C 2p, 29% C 2s"], [20.3, 44.3, 2, "32% C 2p, 26% O 2p"], [23.8, 45.0, 4, "56% C 2s, 27% C 2p"], [25.6, 15.1, 4, "84% Cl 3s"], [26.6, 37.3, 2, "54% C 2s"], [26.7, 17.9, 2, "60% Cl 3s"], [32.5, 68.2, 2, "63% O 2s"], [280.3, 435.4, 12, "99% C 1s", "DFT's"], [524.1, 793.8, 2, "100% O 1s", "DFT's"]], "BEB_cross_section_Å²": {"10 eV": 0.18, "12 eV": 0.828, "15 eV": 3.55, "20 eV": 9.61, "30 eV": 18.4, "50 eV": 25.7, "70 eV": 27.2, "100 eV": 26.4, "200 eV": 20.8, "500 eV": 12.1, "1000 eV": 7.32}, "its_peak": {"eV": 73, "Å²": 27.2}, "BEB_rate_coefficient_for_Maxwellian_electrons_m³_per_s": {"kT = 2 eV": 5.9e-16, "kT = 3 eV": 5e-15, "kT = 5 eV": 3.4e-14, "kT = 10 eV": 1.8e-13}, "agreement": "Its first level, at 9.20 eV, is 1% above ωB97M-V's vertical ionisation energy. Its peak is 14% above that on Hartree–Fock's levels, and its rate at kT = 3 eV is 21% above theirs."}, "in_ωB97M-V": {"dipole_moment_D": 1.66, "mean_polarisability_Å³": 19.9}, "atoms_in_ωB97X-D3(BJ)_Å": "Si 0.000 0.000 0.000; Cl 1.900 -0.661 0.091; Cl -0.206 1.302 -1.537; Cl -0.480 0.966 1.713; C -2.906 -1.148 -1.583; C -4.298 -1.153 -1.689; C -5.093 -1.287 -0.549; C -4.492 -1.419 0.704; C -3.102 -1.415 0.824; C -2.323 -1.276 -0.323; O -0.938 -1.302 -0.213; H -2.268 -1.047 -2.463; H -4.763 -1.052 -2.674; H -6.183 -1.292 -0.638; H -5.110 -1.528 1.600; H -2.613 -1.520 1.796", "run_times": ["ωB97X-D3(BJ) relaxations of a neutral species, with its vibrations, and its single points in four functionals and with spin–orbit coupling, and its ions at that structure, its Hartree–Fock orbitals and its dipole in small fields, in PySCF (16 atoms): 1,787 s on 8 vCPUs (Intel Xeon).", "ωB97X-D3(BJ) single points of a neutral and its cation, with the neutral's Hartree–Fock orbitals and G0W0 levels, in PySCF (16 atoms): 449 s on 8 vCPUs (Intel Xeon)."]}